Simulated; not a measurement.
{"formula": "BAs", "space_group": "F-43m", "property": "a dopant's or impurity's charge states, levels and formation energy", "of": {"defect": "interstitial Mo"}, "series": ["Guests between the atoms in BAs (F-43m)", "Mo between the atoms in different crystals"], "results": {"r²SCAN": {"method": {"name": "r²SCAN supercell at one k-point, searched from several starting structures in PBEsol, corrected for its size, and set against HSE06's band edges, with the energies of the states that are stable or nearly so from a larger supercell of 128 atoms at four k-points", "program": "VASP 6.6.1 for the supercells and the alignment of the band edges, and our DFT code for the host's permittivities, gap in HSE06 and competing phases, with our own scripts for the search, the relaxations and the size correction", "known_error": "As it's run here, against 10 measured levels of interstitials (all in Si or Ge), this method was 0.08 eV off on average, or 7% of the gap (18% at worst), where guessing mid-gap is 27% off. Any that it didn't find in the gap (2) count as at its edge. That passed our mark. As it's run here, against 33 measured levels of 4d and 5d metals on a site (21 in Si or Ge), this method was 0.18 eV off on average, or 14% of the gap (35% at worst), and mostly too high, where guessing mid-gap is 26% off. Any that it didn't find in the gap (5) count as at its edge. That passed our mark. The tests of the method as it's run here weren't blind: the calculation, and our rules for which values count, were refined after results on those cases had been seen, though nothing was fitted to them. Formation energies were checked only for 8 interstitial 3d metals in Si, and were 0.43 eV (16%) from measured ones on average, and mostly too low.", "formation_energies": "They are VASP's, all lowered by 0.08 eV, which is our DFT code's difference from it on single points at a charge of 0, each with its own elements. That is because VASP's PAW files here are lighter."}, "values": {"host_band_gap_in_HSE06_eV": 1.83, "stable_charges": [2, 1, 0], "transition_levels": [{"charges": "+2/+1", "above_valence_band_eV": 0.08, "below_conduction_band_eV": 1.75}, {"charges": "+1/0", "above_valence_band_eV": 0.57, "below_conduction_band_eV": 1.26}], "formation_energy_with_fermi_level_at_valence_band_top_eV": {"+2": 5.55, "+1": 5.63, "0": 6.2, "-1": 8.34}, "formation_energy_with_fermi_level_in_mid_gap_eV": 6.2, "growth_for_these_energies": {"favours_the_defect": "most", "chemical_potentials_from_elements_at_0_K_eV": {"Mo": -0.86}, "in_equilibrium_with": ["the phases into which the crystal would decompose, in its place", "elemental As", "solid B₆As from the Materials Project", "solid MoB₂ from the Materials Project"]}, "unpaired_electrons": {"+2": 0, "+1": 1, "0": 0}, "capture_of_a_carrier": {"check_of_the_relaxation_energy": {"method": "r²SCAN in VASP, on its own structures, corrected for each cell's size", "in_the_first_supercell_at_one_k_point_eV": 0.11, "in_128_atoms_with_four_k_points_eV": 0.11}, "charge_before": 1, "captures": "electron", "zero_phonon_line_eV": 1.26, "relaxation_energy_eV": 0.11, "mean_phonon_energy_meV": 46, "huang_rhys_factor": 2.4, "classical_barrier_to_nonradiative_capture_eV": 2.98, "emission_peak_if_radiative_eV": 1.15, "emission_width_at_300_K_eV": 0.2}}, "bader_charges": {"method": "Bader's partition of r²SCAN's density in our DFT code, on VASP's structures and spins, in units of e. They are usually much smaller than formal charges.", "by_the_cell's_charge": {"+2": {"guest": 0.69, "nearest_neighbours": [{"element": "B", "count": 4, "mean_charge": 0.01, "in_the_perfect_crystal": 0.21}, {"element": "As", "count": 1, "mean_charge": -0.21, "in_the_perfect_crystal": -0.21}]}, "+1": {"guest": 0.62, "nearest_neighbours": [{"element": "B", "count": 4, "mean_charge": 0.04, "in_the_perfect_crystal": 0.21}, {"element": "As", "count": 1, "mean_charge": -0.29, "in_the_perfect_crystal": -0.21}]}, "0": {"guest": 0.52, "nearest_neighbours": [{"element": "B", "count": 4, "mean_charge": 0.07, "in_the_perfect_crystal": 0.21}, {"element": "As", "count": 6, "mean_charge": -0.32, "in_the_perfect_crystal": -0.21}]}}}, "second_code": {"method": "Our DFT code repeated the stable states in r²SCAN as single points on VASP's structures and spins, with its own PAW files and its own energies of the elements. It then searched each for a lower electronic state, with the spin free and the atoms held. The structures, the band edges, any change in a larger supercell and any hydrogen-like estimate are taken from the first calculation, so those aren't checked.", "levels_above_valence_band": {"(+2/+1)": {"VASP_eV": 0.08, "dft_eV": 0.09, "difference_as_percent_of_the_gap": 0.4}, "(+1/0)": {"VASP_eV": 0.57, "dft_eV": 0.57, "difference_as_percent_of_the_gap": 0.1}}, "formation_energy_from_the_elements_in_mid_gap": {"VASP_eV": 5.42, "dft_eV": 5.34, "difference_as_percent": -1.4}, "search_by_charge": {"+2": "It found no state more than 0.05 eV lower.", "+1": "It found no state more than 0.05 eV lower.", "0": "It found no state more than 0.05 eV lower."}}, "g0w0": {"method": "Our DFT code ran G₀W₀ from r²SCAN, without spin–orbit coupling, on the host's own cell, with a k-mesh of 5×5×5, and on the defect's closed shells, with the supercell's 54 sites and one k-point. A closed shell's quasiparticle gives the level with the atoms held, and our own code corrects that for the cell's size, taking its charge as a point. VASP's energy of the relaxation that follows is added where an electron leaves, and subtracted where one arrives. A level that takes several electrons at once is the mean of its steps. These levels weren't converged in the cell's size or checked against measurements, and a d or f level can depend strongly on the functional from which G₀W₀ starts.", "host's_gap_eV": 2.01, "levels": {"(+2/+1)": {"r²SCAN's_level_as_percent_of_HSE06's_gap": 4, "G₀W₀'s_level_above_its_valence_band_eV": 0.07, "as_percent_of_its_gap": 3, "steps": [{"from_charge": 2, "to_charge": 1, "G₀W₀'s_level_with_the_atoms_held_eV": 0.19, "r²SCAN's_relaxation_energy_eV": 0.07, "change_in_a_larger_supercell_eV": -0.05}]}, "(+1/0)": {"r²SCAN's_level_as_percent_of_HSE06's_gap": 31, "G₀W₀'s_level_above_its_valence_band_eV": 0.66, "as_percent_of_its_gap": 33, "steps": [{"from_charge": 0, "to_charge": 1, "G₀W₀'s_level_with_the_atoms_held_eV": 0.66, "r²SCAN's_relaxation_energy_eV": 0.15, "change_in_a_larger_supercell_eV": -0.15}]}}}}, "HSE06": {"method": {"name": "HSE06 supercell at one k-point, with the atoms relaxed from where r²SCAN left them after a search in PBEsol, and corrected for its size, with r²SCAN's changes of energy in a larger supercell of 128 atoms at four k-points", "program": "Our DFT code, after the semilocal runs in VASP 6.6.1, with our own scripts for the search, the relaxations and the size correction", "known_error": "As it's run here, against 9 measured levels of interstitials (all in Si or Ge), this method was 0.13 eV off on average, or 12% of the gap (28% at worst), where guessing mid-gap is 26% off. Any that it didn't find in the gap (2) count as at its edge. That missed our pass mark, since it lacked over a fifth of the levels. It gave no value for 1 more. As it's run here, against 33 measured levels of 4d and 5d metals on a site (21 in Si or Ge), this method was 0.12 eV off on average, or 10% of the gap (32% at worst), and mostly too high, where guessing mid-gap is 26% off. Any that it didn't find in the gap (6) count as at its edge. That passed our mark. The tests of the method as it's run here weren't blind: the calculation, and our rules for which values count, were refined after results on those cases had been seen, though nothing was fitted to them."}, "values": {"host_band_gap_eV": 1.83, "stable_charges": [1, 0], "transition_levels": [{"charges": "+1/0", "above_valence_band_eV": 0.53, "below_conduction_band_eV": 1.29}], "capture_of_a_carrier": {"check_of_the_relaxation_energy": {"method": "r²SCAN in VASP, on its own structures, corrected for each cell's size", "in_the_first_supercell_at_one_k_point_eV": 0.11, "in_128_atoms_with_four_k_points_eV": 0.11}, "charge_before": 1, "captures": "electron", "zero_phonon_line_eV": 1.29, "relaxation_energy_eV": 0.1, "mean_phonon_energy_meV": 44, "huang_rhys_factor": 2.2, "classical_barrier_to_nonradiative_capture_eV": 3.74, "emission_peak_if_radiative_eV": 1.2, "emission_width_at_300_K_eV": 0.18}}}, "DD-RSH-CAM": {"method": {"name": "DD-RSH-CAM supercell at one k-point, with the atoms relaxed from where r²SCAN left them after a search in PBEsol, and corrected for its size, with r²SCAN's changes of energy in a larger supercell of 128 atoms at four k-points", "program": "Our DFT code, after the semilocal runs in VASP 6.6.1, with our own scripts for the search, the relaxations and the size correction", "known_error": "As it's run here, against 9 measured levels of interstitials (all in Si or Ge), this method was 0.23 eV off on average, or 20% of the gap (54% at worst), and mostly too high, where guessing mid-gap is 26% off. Any that it didn't find in the gap (2) count as at its edge. That missed our pass mark, since it lacked over a fifth of the levels. It gave no value for 1 more. As it's run here, against 31 measured levels of 4d and 5d metals on a site (21 in Si or Ge), this method was 0.17 eV off on average, or 13% of the gap (32% at worst), and mostly too high, where guessing mid-gap is 25% off. Any that it didn't find in the gap (6) count as at its edge. That passed our mark. It gave no value for 2 more. The tests of the method as it's run here weren't blind: the calculation, and our rules for which values count, were refined after results on those cases had been seen, though nothing was fitted to them."}, "values": {"host_band_gap_eV": 1.79, "stable_charges": [1, 0], "transition_levels": [{"charges": "+1/0", "above_valence_band_eV": 0.52, "below_conduction_band_eV": 1.27}], "capture_of_a_carrier": {"check_of_the_relaxation_energy": {"method": "r²SCAN in VASP, on its own structures, corrected for each cell's size", "in_the_first_supercell_at_one_k_point_eV": 0.11, "in_128_atoms_with_four_k_points_eV": 0.11}, "charge_before": 1, "captures": "electron", "zero_phonon_line_eV": 1.27, "relaxation_energy_eV": 0.09, "mean_phonon_energy_meV": 46, "huang_rhys_factor": 2.0, "classical_barrier_to_nonradiative_capture_eV": 3.82, "emission_peak_if_radiative_eV": 1.18, "emission_width_at_300_K_eV": 0.18}}}}, "agreement": "The functionals r²SCAN, HSE06 and DD-RSH-CAM agree that this defect can turn positive (a donor level), but not on its charges: in r²SCAN it is stable at a charge of +2, +1 and 0; in HSE06 and DD-RSH-CAM at +1 and 0. A level counts here however deep it is, and needn't dope the crystal. The one level that can be compared is (+1/0): r²SCAN, HSE06 and DD-RSH-CAM put it 31%, 29% and 29% of the way up their gaps, and differ by 2% of the gap. These results aren't independent: the hybrids start from r²SCAN's structures and spins, or from each other's, and try no other charge, and r²SCAN takes HSE06's band edges.", "formation_energy_from_the_elements_in_mid_gap": {"about": "The guest comes from its element at 0 K, and any atom that it replaces returns to its own, so no compound limits their chemical potentials. The Fermi level is in the middle of HSE06's gap, and each method has its own lowest charge there. The elements have r²SCAN's structures and magnetic orders in each method, but for weak moments and moves worth under 0.05 eV, and any change that r²SCAN found in a larger supercell is added in each. Unless it's noted otherwise, the r²SCAN and rev-vdW-DF2 values are VASP's, shifted by our DFT code's difference from it on single points in r²SCAN. The HSE06 value comes from the same code and supercells as its levels, with no dispersion forces. The rev-vdW-DF2 value comes from single points in VASP on r²SCAN's structures and spins, at each charge within 0.5 eV of the lowest in r²SCAN. HSE06's and rev-vdW-DF2's formation energies haven't been checked against measurements. HSE06's value rests on elemental Mo, and a hybrid is poorly suited to a metal with partly filled d bands.", "r²SCAN": {"program": "VASP, shifted towards our DFT code", "charge": 0, "energy_eV": 5.34}, "HSE06": {"program": "our DFT code", "charge": 0, "energy_eV": 5.17, "by_charge_with_fermi_level_at_valence_band_top_eV": {"+1": 4.64, "0": 5.17}}, "rev-vdW-DF2": {"program": "VASP, shifted towards our DFT code", "charge": 0, "energy_eV": 5.21}, "agreement": {"on_the_sign": "they agree", "spread_eV": 0.17, "spread_as_percent_of_the_mean_size": 3}}, "explaining_quantities": {"about": "These are for the first supercell, and the charges that came out stable, except those whose energy is only an estimate. Each functional relaxes from the last one's structure, and stops once it's predicted to gain under 8 meV more (16 in r²SCAN, after its first step), so distances may be a few hundredths of an Å off its own minimum, or still the last one's. One k-point can split bonds that should be equal, by as much as 6% for a soft centre in a narrow gap, and so a splitting of that size doesn't show a real distortion. A guest's move off its site may be false too. Orbitals are Kohn–Sham ones at the supercell's one k-point, which misses the band edges, and count from that functional's own valence-band top with no correction for the cell's charge, so they aren't transition levels. The nearest atoms needn't all be bonded.", "host_band_edges_on_r²SCAN's_structure_with_the_mean_potentials_aligned": {"r²SCAN": {"valence_band_top_eV": 0.0, "conduction_band_bottom_eV": 1.37}, "HSE06": {"valence_band_top_eV": -0.3, "conduction_band_bottom_eV": 1.52}}, "host_static_permittivity_in_r²SCAN_principal_values": [9.4, 9.4, 9.4], "r²SCAN": {"moments_and_shares": "within VASP's atomic spheres", "by_charge": {"+2": {"no_atom_moved_in_this_functional": true, "nearest_atoms_Å": {"B": [2.07, 2.08, 2.21, 2.24], "As": [2.52, 2.54, 2.55, 2.57, 2.57, 2.58]}, "largest_move_of_a_host_atom_Å": 0.2, "the_cell's_moment_μB": 0, "highest_filled_orbital": {"eV": -0.15, "percent_on_the_guest": 37}, "lowest_empty_orbital": {"eV": 0.45, "percent_on_the_guest": 34}}, "+1": {"no_atom_moved_in_this_functional": true, "nearest_atoms_Å": {"B": [2.08, 2.08, 2.19, 2.25], "As": [2.54, 2.54, 2.54, 2.55, 2.55, 2.55]}, "largest_move_of_a_host_atom_Å": 0.2, "the_cell's_moment_μB": 1, "moment_on_the_guest_μB": 0.37, "highest_filled_orbital": {"eV": 0.27, "percent_on_the_guest": 34}, "lowest_empty_orbital": {"eV": 0.71, "percent_on_the_guest": 40}}, "0": {"no_atom_moved_in_this_functional": true, "nearest_atoms_Å": {"B": [2.1, 2.11, 2.15, 2.24], "As": [2.52, 2.53, 2.53, 2.54, 2.55, 2.56]}, "largest_move_of_a_host_atom_Å": 0.17, "the_cell's_moment_μB": 0, "highest_filled_orbital": {"eV": 0.47, "percent_on_the_guest": 39}, "lowest_empty_orbital": {"eV": 1.72, "percent_on_the_guest": 38}}}}, "HSE06": {"moments_and_shares": "Hirshfeld's and Voronoi's, in our DFT code", "by_charge": {"+1": {"nearest_atoms_Å": {"B": [2.07, 2.07, 2.2, 2.26], "As": [2.53, 2.53, 2.53, 2.55, 2.55, 2.55]}, "largest_move_of_a_host_atom_Å": 0.19, "the_cell's_moment_μB": 1, "moment_on_the_guest_μB": 0.37, "highest_filled_orbital": {"eV": 0.25, "percent_on_the_guest": 22}, "lowest_empty_orbital": {"eV": 1.2, "percent_on_the_guest": 25}}, "0": {"nearest_atoms_Å": {"B": [2.09, 2.1, 2.14, 2.25], "As": [2.52, 2.52, 2.52, 2.54, 2.55, 2.56]}, "largest_move_of_a_host_atom_Å": 0.17, "the_cell's_moment_μB": 0, "highest_filled_orbital": {"eV": 0.49, "percent_on_the_guest": 25}, "lowest_empty_orbital": {"eV": 2.29, "percent_on_the_guest": 16}}}}, "DD-RSH-CAM": {"moments_and_shares": "Hirshfeld's and Voronoi's, in our DFT code", "by_charge": {"+1": {"nearest_atoms_Å": {"B": [2.07, 2.07, 2.19, 2.26], "As": [2.53, 2.53, 2.53, 2.55, 2.55, 2.55]}, "largest_move_of_a_host_atom_Å": 0.19, "the_cell's_moment_μB": 1, "moment_on_the_guest_μB": 0.37, "highest_filled_orbital": {"eV": 0.2, "percent_on_the_guest": 20}, "lowest_empty_orbital": {"eV": 1.24, "percent_on_the_guest": 23}}, "0": {"nearest_atoms_Å": {"B": [2.1, 2.1, 2.14, 2.25], "As": [2.51, 2.52, 2.52, 2.55, 2.55, 2.55]}, "largest_move_of_a_host_atom_Å": 0.17, "the_cell's_moment_μB": 0, "highest_filled_orbital": {"eV": 0.42, "percent_on_the_guest": 23}, "lowest_empty_orbital": {"eV": 2.27, "percent_on_the_guest": 14}}}}}, "structure": {"host": {"relaxed_in": "r²SCAN", "relaxed_by": "our DFT code", "cell": {"a": 4.784}, "sites": [["B", "4a", 0, 0, 0], ["As", "4c", 0.25, 0.25, 0.25]], "starting_structure": "a measured one from the Crystallography Open Database"}, "defect_in_r²SCAN": {"supercell_vectors_Å": [[-7.177, 0.0, 7.177], [0.0, 7.177, 7.177], [-7.177, 7.177, 0.0]], "the_16_nearest_atoms_from_the_guest_by_charge_Å": {"+2": [["B", 1.14, -1.2, -1.25], ["B", -1.23, 1.11, -1.25], ["B", -1.32, -1.32, 1.18], ["B", 1.32, 1.31, 1.25], ["As", 0.03, 0.03, 2.52], ["As", 0.11, 2.54, 0.09], ["As", 2.54, 0.09, 0.08], ["As", -2.57, -0.08, 0.04], ["As", -0.09, -2.57, 0.05], ["As", -0.02, -0.01, -2.58], ["B", -1.21, 3.6, 1.23], ["B", -1.22, 1.21, 3.61], ["B", 1.23, 3.6, -1.21], ["B", 1.22, 1.22, -3.6], ["B", 1.21, -1.22, 3.61], ["B", 3.6, -1.21, 1.23]], "+1": [["B", -1.23, 1.15, -1.23], ["B", 1.17, -1.21, -1.22], ["B", -1.28, -1.29, 1.23], ["B", 1.31, 1.3, 1.3], ["As", 0.09, 2.53, 0.1], ["As", 2.54, 0.08, 0.08], ["As", 0.0, -0.01, -2.54], ["As", 0.04, 0.04, 2.55], ["As", -2.55, -0.06, 0.05], ["As", -0.06, -2.55, 0.06], ["B", 1.23, 1.22, -3.58], ["B", -1.22, -1.23, -3.59], ["B", 1.23, 3.61, -1.17], ["B", 3.62, 1.23, -1.17], ["B", -1.2, 3.6, 1.26], ["B", -3.62, -1.24, -1.19]], "0": [["B", -1.16, 1.26, -1.22], ["B", 1.26, -1.17, -1.22], ["B", -1.27, -1.27, 1.17], ["B", 1.28, 1.3, 1.3], ["As", -2.52, -0.03, 0.0], ["As", -0.03, -2.53, 0.0], ["As", 0.03, 0.03, -2.53], ["As", 0.1, 0.11, 2.54], ["As", 2.55, 0.04, 0.02], ["As", 0.05, 2.56, 0.03], ["B", -1.18, -1.19, -3.6], ["B", -3.58, 1.23, 1.22], ["B", 1.23, -3.58, 1.22], ["B", -3.6, -1.2, -1.22], ["B", -1.2, -3.6, -1.23], ["B", 1.23, -1.19, 3.62]]}}}, "notes": {"on all the methods": ["Charges from +4 to −2 were calculated, in a supercell of 54 atoms whose images lie 10.1 Å apart. There, at one mean-value k-point, away from Γ, VASP relaxed 58 defect structures with PBEsol, and then, with r²SCAN, the best at each charge that the defect held. A relaxation stops, often at its first step in the second functional, once it is predicted to gain under 4 meV more in the first or 8 meV in the second (16 after its first step), and that gain is counted. One that runs out of steps may have up to 50 meV left. The size correction (after Kumagai and Oba) uses a static permittivity of 9.4. Of the structures in PBEsol, 32 began from random places, at charges of +2, +1, 0 and −1. Where PBEsol left other forms near the best there, the lowest few were relaxed in r²SCAN too. That stage found no clearly lower state that is counted.", "Only its likeliest places and some random ones were calculated, so a lower one may have been missed.", "A guest that takes a host atom's site, and leaves that atom between the others, can count as this defect too, but the search often misses such forms. The values aren't compared with those of the two as separate defects, which may cost less.", "Only the nearest neighbours are listed, so longer bonds may be left out.", "Every value leaves out spin–orbit coupling, which in r²SCAN narrows the host's gap by 0.07 eV (5%).", "The host was relaxed with its symmetry kept. On a coarser k-mesh that both codes took, VASP's gap with the supercell's PAW files differs from our DFT code's in HSE06 by +0.004 eV (+0.2%), and in DD-RSH-CAM by +0.047 eV (+2.6%). The conduction-band bottom is set by our DFT code's gap, so depths below it from VASP's cells would change by as much against VASP's own.", "DD-RSH-CAM's share of exact exchange comes from the electronic permittivity in r²SCAN, and wasn't made self-consistent. Fitted to the screening in the random-phase approximation on r²SCAN's bands, its inverse range is 1.37 Å⁻¹.", "The search can still miss a lower structure. In 91 settled defects of a random sample, twelve further random starting structures at each charge that they held lowered the least energy at some Fermi level by over 0.1 eV in 11, in r²SCAN's first supercell. The median of those falls was 0.4 eV (17% of the gap), and the largest 1.9 eV. Counting unstable charges too, 27 of 424 states fell by over 0.1 eV. This record's values include no such further random structures.", "To scale any error here, 0.1 eV is 5.5% of this crystal's gap in HSE06. The tests and other runs of ours that the methods' notes cite mostly used earlier builds of the programs."], "on r²SCAN": ["Aligned by the mean electrostatic potential, HSE06's valence-band top lies 0.30 eV below r²SCAN's, and its conduction-band bottom 0.15 eV above r²SCAN's, whose gap is 1.37 eV with the supercell's settings. Unless it is said below, a deep level stays put while those edges move, so its depth changes by that edge's shift.", "With r²SCAN, VASP also relaxed the states that are stable or nearly so in a larger supercell, of 128 atoms whose images lie 13.5 Å apart, and corrected them likewise. That changed their energies by +0.04 eV at +2, −0.02 eV at +1 and −0.16 eV at 0. In that cell they and the perfect crystal were last relaxed with four k-points in place of one, which by itself changed their energies by up to 0.20 eV. The results include those changes, while the structures and the relaxation that follows a capture are the first cell's. Any other charge takes the change of the nearest one that was repeated. Counting from the valence-band top, the first cell alone gave (+2/+1) at 0.13 eV; (+1/0) at 0.72 eV. A still larger cell might move (+1/0) and the formation energy by up to as much again, either way.", "No negative state was found to be stable in the gap (though the crossing (0/−1) lies only 0.31 eV inside the conduction band).", "At a charge of +2, it has 4 B at 2.07 to 2.24 Å and 1 As at 2.52 Å. At a charge of +1, with one unpaired electron and 45% of the atoms' spin on one Mo, it has 4 B at 2.08 to 2.25 Å and 1 As at 2.54 Å. At a charge of 0, it has 4 B at 2.10 to 2.24 Å and 6 As at 2.52 to 2.56 Å.", "These energies put the crystal 23 meV per atom above its competing phases of other formulas, which is within the functional's error, so it is taken as level with them, which narrows the chemical potentials' range or fixes them. From its element at 0 K, whatever else that would form, it costs 0.86 eV less.", "At a charge of +1 the defect can capture an electron from the conduction-band bottom, which frees 1.26 eV. The atoms then move, by 1.5 amu^½ Å in mass-weighted distance, and give 0.11 eV to phonons, so the emission peaks at 1.15 eV. By the forces that set off that motion, the phonons' mean energy is 46 meV, and so the Huang–Rhys factor is 2.4. That makes the band 0.17 eV wide at half its height in the cold, and 0.20 eV at 300 K. The two states' parabolas cross 3.0 eV up, which is the classical barrier to capture without light. Any error in HSE06's gap passes into these energies. Stiff modes rule the phonons' mean energy, so the Huang–Rhys factor is a lower bound. This isn't the light of a transition within Mo's own d or f shells, which wasn't calculated. In our tests of an earlier version of this method in GaN, emission peaks were 0.15 to 0.9 eV too low, or 4 to 26% of its gap.", "Where Mo has a partly filled d or f shell, its levels are less sure, since r²SCAN misplaces such a shell. That near the valence-band top, and at so high a charge, (+2/+1) may not lie in the gap at all, given the error of the correction for the cell's size.", "These numbers aren't settled, and are only for information. With the Fermi level at the valence-band top, the formation energy came out at 8.23 eV at a charge of +4 and 6.85 eV at +3.", "With the Fermi level at the valence-band top, the formation energy is 11.09 eV at a charge of −2. By these runs that charge is never stable, and in a larger cell the defect may not keep it.", "The level (+2/+1) lies inside r²SCAN's own valence band, and would leave the gap if it moved with that edge to HSE06's.", "The chemical potentials rest on energies at 0 K in r²SCAN, by our DFT code, of the elements, the host and any competing phases, each relaxed within its symmetry and searched for lower magnetic states in small cells. Those phases were picked from lists of known and predicted crystals by earlier calculations and learned potentials' estimates, so one may have been missed. Unmeasured cells that seem to be only the host with a little of the guest weren't counted."], "on HSE06": ["Our DFT code then relaxed the perfect cell and eight of the defect's structures in HSE06, on the same lattice. The perfect cell's atoms hardly moved. The valence-band top is the perfect cell's highest level, moved by HSE06's step from its k-point to the true top, and the gap of 1.8 eV is HSE06's by our DFT code.", "At each structure's end our DFT code searched for a lower electronic state, with the net spin free. The atoms were held in that search, so it can miss a state that is lower only once they have moved. At a charge of +4 the state that counts is that search's, with no net spin, and lies 0.17 eV below the state with two unpaired electrons from which the search began, which is part of its gain on relaxing.", "With r²SCAN, VASP also relaxed the states that are stable or nearly so in a larger supercell, of 128 atoms whose images lie 13.5 Å apart, and corrected them likewise. That changed their energies by +0.04 eV at +2, −0.02 eV at +1 and −0.16 eV at 0. In that cell they and the perfect crystal were last relaxed with four k-points in place of one, which by itself changed their energies by up to 0.20 eV. HSE06 wasn't run in that cell, and its energies at those charges are given the same changes. A still larger cell might move a level by up to as much again, either way. Any other charge takes the change of the nearest one that was repeated.", "As the Fermi level rises through the gap, the defect's charge goes from +1 to 0. (+1/0) lies 0.53 eV above the valence-band top and 1.29 eV below the conduction-band bottom. No negative state was found to be stable in the gap (though the crossing (0/−1) lies only 0.38 eV inside the conduction band).", "Counting from the valence-band top, the study from r²SCAN's energies, in the same gap, has (+2/+1) at 0.08 eV; (+1/0) at 0.57 eV.", "At a charge of +1, with one unpaired electron and 37% of the atoms' spin on one Mo, it has 4 B at 2.07 to 2.26 Å and 1 As at 2.53 Å. At a charge of 0, it has 4 B at 2.09 to 2.25 Å and 5 As at 2.52 to 2.55 Å.", "The defect's own relaxation in HSE06 gained 0.17 eV at +4, 0.00 eV at +3, 0.01 eV at +2, 0.00 eV at +1, 0.00 eV at 0, 0.01 eV at −1 and 0.01 eV at −2.", "At a charge of +1 the defect can capture an electron from the conduction-band bottom, which frees 1.29 eV. The atoms then move, by 1.5 amu^½ Å in mass-weighted distance, and give 0.10 eV to phonons, so the emission peaks at 1.20 eV. By the forces that set off that motion, the phonons' mean energy is 44 meV, and so the Huang–Rhys factor is 2.2. That makes the band 0.15 eV wide at half its height in the cold, and 0.18 eV at 300 K. The two states' parabolas cross 3.7 eV up, which is the classical barrier to capture without light. Any error in HSE06's gap passes into these energies. Stiff modes rule the phonons' mean energy, so the Huang–Rhys factor is a lower bound. This isn't the light of a transition within Mo's own d or f shells, which wasn't calculated. This hybrid's light, as it's calculated here, wasn't checked against measurement.", "Where Mo has a partly filled d or f shell, its levels are less sure, since its starting structures and spins come from semilocal functionals, and a hybrid too can misplace such a shell."], "on DD-RSH-CAM": ["Our DFT code then relaxed the perfect cell and eight of the defect's structures in DD-RSH-CAM, on the same lattice. The perfect cell's atoms hardly moved. The valence-band top is the perfect cell's highest level, moved by DD-RSH-CAM's step from its k-point to the true top, and the gap of 1.8 eV is DD-RSH-CAM's by our DFT code. DD-RSH-CAM's share of exact exchange falls from 100% at short range to 11% at long range, which is the inverse of the crystal's electronic permittivity, and is half way between at 0.3 Å.", "At each structure's end our DFT code searched for a lower electronic state, with the net spin free. The atoms were held in that search, so it can miss a state that is lower only once they have moved. At a charge of +4 the state that counts is that search's, with no net spin, and lies 0.15 eV below the state with two unpaired electrons from which the search began, which is part of its gain on relaxing.", "With r²SCAN, VASP also relaxed the states that are stable or nearly so in a larger supercell, of 128 atoms whose images lie 13.5 Å apart, and corrected them likewise. That changed their energies by +0.04 eV at +2, −0.02 eV at +1 and −0.16 eV at 0. In that cell they and the perfect crystal were last relaxed with four k-points in place of one, which by itself changed their energies by up to 0.20 eV. DD-RSH-CAM wasn't run in that cell, and its energies at those charges are given the same changes. A still larger cell might move a level by up to as much again, either way. Any other charge takes the change of the nearest one that was repeated.", "As the Fermi level rises through the gap, the defect's charge goes from +1 to 0. (+1/0) lies 0.52 eV above the valence-band top and 1.27 eV below the conduction-band bottom. No negative state was found to be stable in the gap (though the crossing (0/−1) lies only 0.35 eV inside the conduction band).", "Counting from the valence-band top, the study from r²SCAN's energies, in HSE06's gap of 1.8 eV, has (+2/+1) at 0.08 eV; (+1/0) at 0.57 eV. That puts (+2/+1) 1.75 eV and (+1/0) 1.26 eV below HSE06's conduction-band bottom.", "At a charge of +1, with one unpaired electron and 37% of the atoms' spin on one Mo, it has 4 B at 2.07 to 2.26 Å and 2 As at 2.53 Å. At a charge of 0, it has 4 B at 2.10 to 2.25 Å and 6 As at 2.51 to 2.55 Å.", "The defect's own relaxation in DD-RSH-CAM gained 0.16 eV at +4, 0.00 eV at +3, 0.00 eV at +2, 0.00 eV at +1, 0.00 eV at 0, 0.01 eV at −1 and 0.01 eV at −2.", "At a charge of +1 the defect can capture an electron from the conduction-band bottom, which frees 1.27 eV. The atoms then move, by 1.5 amu^½ Å in mass-weighted distance, and give 0.09 eV to phonons, so the emission peaks at 1.18 eV. By the forces that set off that motion, the phonons' mean energy is 46 meV, and so the Huang–Rhys factor is 2.0. That makes the band 0.15 eV wide at half its height in the cold, and 0.18 eV at 300 K. The two states' parabolas cross 3.8 eV up, which is the classical barrier to capture without light. Any error in DD-RSH-CAM's gap passes into these energies. Stiff modes rule the phonons' mean energy, so the Huang–Rhys factor is a lower bound. This isn't the light of a transition within Mo's own d or f shells, which wasn't calculated. This hybrid's light, as it's calculated here, wasn't checked against measurement.", "Where Mo has a partly filled d or f shell, its levels are less sure, since its starting structures and spins come from semilocal functionals, and a hybrid too can misplace such a shell."]}, "run_times": ["HSE06 single point, with a search for lower states, in our DFT code, 2 runs (54 to 55 atoms): 50 to 76 s each on 8 vCPUs (AMD EPYC).", "HSE06 relaxation, with a search for lower states, in our DFT code, 9 runs (54 to 55 atoms): 43 to 661 s each on 8 vCPUs (AMD EPYC, Intel Xeon).", "HSE06 band edges of the host in our DFT code (2 atoms): 4 s on 16 vCPUs (AMD EPYC).", "DD-RSH-CAM single point, with a search for lower states, in our DFT code, 2 runs (54 to 55 atoms): 76 to 85 s each on 8 vCPUs (AMD EPYC).", "DD-RSH-CAM relaxation, with a search for lower states, in our DFT code, 9 runs (54 to 55 atoms): 68 to 1,389 s each on 8 vCPUs (AMD EPYC, Intel Xeon).", "DD-RSH-CAM band edges of the host in our DFT code (2 atoms): 4 s on 16 vCPUs (AMD EPYC).", "HSE06 single point of a reference in our DFT code (1 atoms): 11 s on 8 vCPUs (AMD EPYC).", "r²SCAN single point, with a search for lower states, in our DFT code, 4 runs (54 to 55 atoms): 23 to 148 s each on 8 vCPUs (AMD EPYC, Intel Xeon).", "r²SCAN single point of a reference in our DFT code (1 atoms): 4 s on 8 vCPUs (AMD EPYC).", "G₀W₀ of the host in our DFT code (2 atoms): 28 s on 16 vCPUs (Intel Xeon).", "G₀W₀ of a doped supercell in our DFT code, 2 runs (55 atoms): 60 to 64 s each on 16 vCPUs (Intel Xeon)."]}